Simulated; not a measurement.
{"formula": "Ba2NiTeO6", "space_group": "R-3m", "property": "surface energy and band edges", "of": {"face": "(0 1 -1 5)", "terminations": ["NiO2, with Te at 0.14 Å beneath it as cut", "2 O, with Ba at 0.86 Å beneath it as cut"]}, "method": {"name": "r²SCAN+U (U = 2.4 eV on Ni) on a slab", "program": "dft"}, "notes": ["The cut breaks 24.3 Ba–O (2.85 to 3.10 Å), 5.4 Ni–O (2.03 to 2.16 Å) and 1.4 Te–O (1.93 Å) bonds per nm², for the two new faces together.", "The slab's two sides differ, so its energy and stress are their means, and any pair of numbers is in the order of the terminations.", "With a U, the d or f electrons at a face may have several states, and no other was sought.", "The slab is bare and stoichiometric. A learned potential (PET-OMat) chose its cut.", "The values leave out spin–orbit coupling.", "The remaining notes are on the crystal's structure and ground state.", "In our tests on oxides of divalent Mn or Ni, the gap in r²SCAN with a U was mostly too narrow, by up to 1.8 eV.", "r²SCAN+U can choose the wrong magnetic order, or give one to a crystal that really has none."], "caution": "Some of these results are doubtful; see the notes after them.", "structure": {"cell": {"a": 5.815, "c": 28.67}, "sites": [["Ba", "6c", 0, 0, 0.126], ["Ba", "6c", 0, 0, 0.2841], ["Ni", "6c", 0, 0, 0.4062], ["Te", "3a", 0, 0, 0], ["Te", "3b", 0, 0, 0.5], ["O", "18h", 0.1524, 0.8476, 0.4591], ["O", "18h", 0.1557, 0.8443, 0.0391]], "relaxed_in": "r²SCAN+U (U = 2.4 eV on Ni)", "starting_structure": "a measured one from the Crystallography Open Database", "slab": {"atoms": 120, "thickness_A": 22.7, "surface_cell": {"a": 5.81, "b": 13.05, "gamma": 102.9}}}, "values": {"mean_surface_energy_J_per_m2": null, "ionisation_energy_eV": null, "electron_affinity_eV": null}, "ground_state": {"method": "r²SCAN+U", "program": "dft", "energy_above_hull_meV_per_atom": 0, "magnetic_order": "antiferromagnetic"}, "notes_on_the_results": {"notes": ["As cut, the slab has an electric field inside, from a polar cut or from charge that passes between its sides, and it wasn't relaxed. Another termination of this face needn't have one. Such a field tilts a slab's levels, and makes its energy depend on its thickness. So its figures are unreliable, and none is given as a value."], "on_the_method": {"known_error": "None applies, since it gives no value."}}, "run_times": {"this_property": ["The learned potential PET-OMat, first guess at the structure, which DFT may not use (40 atoms): 9 s on 4 vCPUs (Intel Xeon).", "The learned potential PET-OMat, screening and relaxations of candidate slabs, 8 runs: from 9 s (at most 96 atoms) to 21 min (at most 200 atoms, 8 faces) on 16 vCPUs, summing to 37 min.", "r²SCAN+U relaxation in a fixed cell, 7 runs (spin-polarised, cell with vacuum): from 4.9 min (120 atoms, 4 k-points, 7 steps) to 20 min (200 atoms, 4 k-points, 8 steps) on 16 vCPUs (AMD EPYC), summing to 58 min.", "r²SCAN+U relaxation in a fixed cell (200 atoms, 4 k-points, spin-polarised, cell with vacuum, 8 steps): 8.1 min on 32 vCPUs (AMD EPYC).", "r²SCAN+U single point, 21 runs (spin-polarised): from 25 s (40 atoms, 24 k-points) to 13 min (120 atoms, 8 k-points, cell with vacuum) on 16 vCPUs (AMD EPYC), summing to 82 min.", "r²SCAN+U single point, 4 runs (spin-polarised, cell with vacuum): from 6.1 min (240 atoms, 4 k-points) to 91 min (120 atoms, 50 k-points) on 32 vCPUs, summing to 2.5 h.", "r²SCAN+U single point with band energies, 4 runs (spin-polarised): from 17 s (40 atoms, 12 k-points, bands at 1 k-point) to 21 min (200 atoms, 4 k-points, bands at 14 k-points, cell with vacuum) on 16 vCPUs, summing to 60 min.", "r²SCAN+U single point with band energies (240 atoms, 4 k-points, bands at 10 k-points, spin-polarised, cell with vacuum): 11 min on 32 vCPUs (AMD EPYC).", "HSE06 single point with band energies (40 atoms, 12 k-points, bands at 2 k-points, spin-polarised): 64 s on 32 vCPUs (AMD EPYC).", "HSE06 single point, out of memory, 2 runs (spin-polarised, cell with vacuum): 30 s (160 atoms, 2 k-points) and 1.9 min (120 atoms, 4 k-points) on 16 vCPUs (AMD EPYC).", "HSE06 single point, 2 runs (120 atoms, 2 k-points, spin-polarised, cell with vacuum): 5.0 to 6.7 h each on 32 vCPUs (Intel Xeon).", "Together these used 525 vCPU-hours.", "These runs were for 7 cuts of its faces together."]}}